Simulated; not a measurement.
{"formula": "Li2AgPS4", "space_group": "Pmn2_1", "property": "spin–orbit splittings at the band edges", "method": {"name": "r²SCAN with spin–orbit coupling", "program": "dft", "known_error": "In our tests on 11 semiconductors with no atom heavier than tellurium, r²SCAN's split-off energies were typically 5% under the measured ones (in Carrier and Wei, arXiv:cond-mat/0403409), while its gaps are usually too narrow, and its spin splittings have had only one test against measurement (Sakano et al., arXiv:1205.3005)."}, "notes": ["The bands, and so the gap, were made self-consistent with spin–orbit coupling, with no atom moved.", "Coordinates of k are in the reciprocal axes of the conventional cell.", "The remaining notes are on the crystal's structure and ground state.", "r²SCAN puts Cu's and Ag's filled d levels too high, so such a compound's gap is typically 0.6 to 1.1 eV too narrow, and can close."], "values": {"r²SCAN_gap_without_the_coupling_eV": 2.89, "r²SCAN_gap_with_the_coupling_eV": 2.88, "valence_top_at": "near k = (0.04, 0.5, 0)", "conduction_bottom_at": "near k = (0, 0, 0.37)", "valence_spin_splitting_meV": 9, "valence_spin_splitting_coefficient_α_eV_Å": 0.13, "conduction_spin_splitting_meV": 0}, "structure": {"cell": {"a": 7.708, "b": 6.566, "c": 6.35}, "sites": [["Li", "4b", 0.2451, 0.1877, 0], ["Ag", "2a", 0, 0.3496, 0.4942], ["P", "2a", 0, 0.6874, 0.9939], ["S", "2a", 0, 0.3904, 0.8941], ["S", "2a", 0, 0.7019, 0.3166], ["S", "4b", 0.2167, 0.8339, 0.8812]], "relaxed_in": "r²SCAN", "starting_structure": "a guess, made by putting other elements into another crystal's structure, and relaxing or resizing it with learned potentials"}, "ground_state": {"method": "r²SCAN", "program": "dft", "energy_above_hull_meV_per_atom": 0, "magnetic_order": "none"}, "notes_on_the_results": {"notes": ["Without the coupling, neither edge is a threefold level that lies clear of the other bands, so no split-off energy is given.", "Spins at the valence edge: the band's two branches lie 8.6 meV apart. The edge lies 0.034 Å⁻¹ from the zone-boundary point k = (0, 0.5, 0), where time reversal makes them meet, and 2.5 meV higher than the band there. Near that point they part by 2αk, with a linear coefficient α of 0.13 eV Å along [1 0 0] and next to nothing across it. The spins keep mostly to one axis, along [0 1 0]. Their component along it makes up 100% of their squared length, with each direction of k weighted by its splitting squared. Rashba's pattern makes up 48% of the spins' squared length, with the same weights.", "Spins at the conduction edge: the band's two branches lie within 1 meV of each other. The edge lies 0.124 Å⁻¹ from the zone-boundary point k = (0, 0, 0.5), where time reversal makes them meet, and 69 meV lower than the band there. That is more than the splitting, so the edge has been moved by something else, and no linear coefficient describes it."]}, "run_times": {"this_property": ["r²SCAN+SOC single point with band energies (16 atoms, 36 k-points, with a search for the band edges over many further k-points): 54 s on 16 vCPUs (Intel Xeon)."]}}